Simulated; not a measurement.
{"property": "formation energy and charge levels of a defect in a 2D semiconductor or insulator", "host": "monolayer MoTe₂ (2H)", "formula": "MoTe2", "defect": "Nb on a site of Mo", "symbol": "Nb_Mo", "series": ["Atoms on a site of Mo, in monolayer MoTe₂, with what is put in changing", "Monolayers with Nb on the site of a cation, with the host changing"], "method": "Plane-wave PAW DFT in our DFT code, on a free-standing monolayer that repeats only in its plane, with no symmetry and no vibrations. r²SCAN+rVV10 made 62 rough relaxations in a cell of 36 sites at one k-point, from different sites, remade bonds, random moves and net spins, and from the lowest neutral shapes among 120 relaxations in the learned potential PET-MAD and in another. r²SCAN+rVV10 relaxed the lowest few at each charge in the main cell of 108 sites at Γ, and HSE06, which has no dispersion here, relaxed the lowest few of those, and each charge's shape at the next. r²SCAN+rVV10 also tried HSE06's lowest. rev-vdW-DF2 relaxed only r²SCAN+rVV10's lowest, or failing that HSE06's. Each of these three functionals has its own lattice, which is held. Forces were brought under 0.025 eV/Å. The charges from −2 to +2 were tried. The screened hybrid is a single point on HSE06's structure. It is r²SCAN with a share of exact exchange that follows the sheet's calculated screening, from 5% at short range to 100% at long range. Spin–orbit coupling is only in the values that name it, which are single points with any moment along the normal. Each listed charge's lowest state in the main cell was tested by our DFT code's search for lower electronic states. A charged cell is corrected to a lone defect by our own form of the dielectric-slab correction (after Komsa and others, Phys. Rev. X 4, 031044), with r²SCAN+rVV10's static polarisabilities and the far atoms' potentials. The large cell has 243 sites.", "lab_check_and_known_error": "This kind missed its lab check for levels, sites and ionisation energies, and passed it for the type of doping. The levels were measured by tunnelling in Mo and W dichalcogenides on substrates, while these sheets are free, and are themselves uncertain by 0.1 to 0.35 eV. With spin–orbit shifts added, HSE06's one-electron levels missed 21 measured depths by 0.30 eV on average (14% of the gap, against a mark of 10%), mostly by being shallower, and ordered 87% of clearly different pairs rightly. Its charge transition levels missed 12 by 0.29 eV (15%), the screened hybrid's by 0.27 (14%), and both ordered only 55% rightly. HSE06 had the measured type of doping in 24 of 26 cases, and the site, shape or spin in 10 of 14, some of them measured on thicker crystals, and two hosts' ionisation energies missed by 3% on average. Before doubtful measurements were set aside those were 25 of 29, 10 of 15 and, for three hosts, 6%. No formation energy was checked against a measurement. In r²SCAN+rVV10, and mostly in Mo and W dichalcogenides, a cell about twice as large moved formation energies and levels by 0.02 eV on average (under 1% of the mean energy or gap), though a shallow carrier's can move by 0.2. In that functional VASP repeated 49 formation energies to 0.02 eV on average (0.7% of their mean size), and 99 levels to under 0.01 eV (0.3% of the gap). In 59 cases from across this kind, a search with three times the starts found an HSE06 state that was over 0.1 eV lower (4% of a typical gap) at 10 of 195 charges, by up to 0.85 eV, though at none in a Mo or W dichalcogenide.", "definitions": "A defect counts as named while its guests stay near their sites and no other atom leaves its own by most of a bond. Other defects of the same atoms, such as swaps, weren't searched in full. Charge transition levels are thermodynamic, between the lowest shapes and spins found at each charge, and include the weakly screened energy of charging a sheet in vacuum. Of the band gaps, only the screened hybrid's and G₀W₀'s have that energy too, so a level just beyond another method's edge (a negative depth) can be inside a free sheet's gap. The screened hybrid's depths can be a few tenths of an eV too large, as its gap is mostly wider than G₀W₀'s and lacks spin–orbit coupling. A substrate or a dielectric would narrow the gap, and make donors and acceptors shallower. A carrier spreads over the cell if its mean weight on the outer half of the atoms is over 60% of that on all. A charge that is only such a carrier isn't counted, and a method that doesn't hold a charge has no value for its levels. A defect that is positive at mid-gap acts as a donor, and one that is negative as an acceptor, while a neutral one may still be a deep trap. There two charges are given where a level lies within 0.1 eV, and a neutral defect's spread carrier counts as given up. The screening length is 2π times the in-plane polarisability. One-electron levels are Kohn–Sham eigenvalues above that method's valence band, aligned by the far atoms with no charge correction. They're among the ten bands on either side of the last filled one, less those that spread over the cell. Without spin or spin–orbit coupling each holds two electrons. HSE06's solid reservoirs have r²SCAN+rVV10's cells, which are scaled to its own minimum unless they hold layers, chains or molecules. In a limit that is rich in one of the host's elements, the monolayer sets the other's, and no further compound is considered. A method in which the monolayer is unstable against its elements has no such limits. Heights count from the bent sheet, and nearest atoms are in Å from the defect's middle, with z along the normal. Moments are Hirshfeld's. A small v is a vacancy.", "notes": ["At the charge +2, HSE06 didn't hold a further hole at the defect.", "At the charge -2, r²SCAN+rVV10 didn't hold a further electron at the defect.", "In the screened hybrid the charge +1 is stable over less than 0.15 eV, which is within the method's error."], "host_values": {"lattice_constants_Å": {"HSE06": [3.512], "r²SCAN+rVV10": [3.54], "rev-vdW-DF2": [3.538]}, "bonds_in_HSE06_Å": {"Mo–Te": [2.7]}, "band_gap_eV": {"HSE06": 1.57, "screened hybrid": 1.9, "r²SCAN+rVV10": 1.17, "rev-vdW-DF2": 1.11, "r²SCAN+rVV10 with spin–orbit coupling": 1.04, "G₀W₀ from r²SCAN, on HSE06's structure": 1.67}, "valence_band_from_the_vacuum_eV": {"HSE06": -5.22, "screened hybrid": -5.4, "r²SCAN+rVV10": -5.08, "rev-vdW-DF2": -5.08, "r²SCAN+rVV10 with spin–orbit coupling": -4.95}, "static_screening_length_in_r²SCAN+rVV10_Å": 67.6, "carriers_trapped_by_the_perfect_sheet": {"about": "In the same cells and methods, the sheet with no defect was searched for a pair of holes or of electrons that traps itself, from joined atoms and broken bonds, and in HSE06 for a single carrier, from a few distortions. A positive depth means that they are lower trapped than in the band, and a negative one that the state is metastable. No barrier to trapping was calculated, and none of this was checked against a measurement.", "states": [{"carriers": "an electron", "structure_in_HSE06": "No bond is made or broken. The largest moment is 0.78 μB, on Mo.", "transition": "(0/-1)", "below_the_conduction_band_eV": {"HSE06": -0.06, "screened hybrid": 0.02}}, {"carriers": "two electrons", "structure_in_HSE06": "No bond is made or broken. The largest moment is 0.80 μB, on Mo.", "transition": "(0/-2)", "below_the_conduction_band_eV": {"HSE06": -0.33, "screened hybrid": -0.24}}]}, "formation_energy_eV_per_formula_unit": {"HSE06": -1.0, "r²SCAN+rVV10": -0.66, "rev-vdW-DF2": -0.53}}, "formation_energy_when_neutral_eV": {"from bcc Nb and bcc Mo": {"HSE06": -0.57, "r²SCAN+rVV10": -0.55, "rev-vdW-DF2": -0.42, "r²SCAN+rVV10 in the large cell": -0.52}, "on the two limits": "They are lower bounds, since a guest's own compounds with the host's elements may form first, which can raise them by several eV.", "Mo-rich, with Nb from bcc Nb": {"HSE06": -0.57, "r²SCAN+rVV10": -0.55, "rev-vdW-DF2": -0.42}, "Te-rich, with Nb from bcc Nb": {"HSE06": -1.57, "r²SCAN+rVV10": -1.21, "rev-vdW-DF2": -0.95}}, "charge_with_the_Fermi_level_at_mid_gap": {"HSE06": "-1", "screened hybrid": "-1", "r²SCAN+rVV10": "-1", "rev-vdW-DF2": "-1"}, "charges_stable_within_the_gap": {"HSE06": [0, -1], "screened hybrid": [1, 0, -1]}, "charge_transition_levels": [{"transition": "(+1/0)", "caution": "Some of these results are doubtful; see the notes after them.", "from_the_vacuum_eV": {"HSE06": -5.4, "screened hybrid": -5.33, "r²SCAN+rVV10": -5.29, "rev-vdW-DF2": -5.29, "r²SCAN+rVV10 in the large cell": -5.27}, "above_the_valence_band_eV": {"HSE06": -0.19, "screened hybrid": 0.07, "r²SCAN+rVV10": -0.21, "rev-vdW-DF2": -0.21, "r²SCAN+rVV10 in the large cell": -0.19}, "below_the_conduction_band_eV": {"HSE06": 1.76, "screened hybrid": 1.84, "r²SCAN+rVV10": 1.38, "rev-vdW-DF2": 1.32, "r²SCAN+rVV10 in the large cell": 1.37}, "notes_on_the_results": {"caution": ["The defect overlaps its images, so this value depends on the cell's size. In r²SCAN+rVV10 it moves by -0.14 eV from Γ to the zone's boundary."]}}, {"transition": "(0/-1)", "from_the_vacuum_eV": {"HSE06": -4.74, "screened hybrid": -4.71, "r²SCAN+rVV10": -4.71, "rev-vdW-DF2": -4.74, "r²SCAN+rVV10 with spin–orbit coupling": -4.64, "r²SCAN+rVV10 in the large cell": -4.75}, "above_the_valence_band_eV": {"HSE06": 0.47, "screened hybrid": 0.69, "r²SCAN+rVV10": 0.36, "rev-vdW-DF2": 0.34, "r²SCAN+rVV10 with spin–orbit coupling": 0.31, "r²SCAN+rVV10 in the large cell": 0.33}, "below_the_conduction_band_eV": {"HSE06": 1.09, "screened hybrid": 1.21, "r²SCAN+rVV10": 0.81, "rev-vdW-DF2": 0.77, "r²SCAN+rVV10 with spin–orbit coupling": 0.73, "r²SCAN+rVV10 in the large cell": 0.84}}], "agreement_of_the_methods": "HSE06, r²SCAN+rVV10 and rev-vdW-DF2 agree on the sign of the formation energy from the elements, and span 0.15 eV, or 26% of the largest. HSE06, screened hybrid, r²SCAN+rVV10 and rev-vdW-DF2 agree on its charge at mid-gap. From the vacuum, the 4 functionals' (+1/0) levels span 0.11 eV, or 7% of HSE06's gap. From the vacuum, the 4 functionals' (0/-1) levels span 0.03 eV, or 2% of HSE06's gap.", "states": [{"charge": 1, "method": "HSE06", "net_spin_μB": 0, "structure": "One Nb lies 0.10 Å sideways from a site of Mo, with 6 Te at 2.72 (×2) and 2.78 (×4) Å and 6 Mo at 3.38 (×2), 3.54 (×2) and 3.67 (×2) Å.", "Bader_charges_e": ["Nb +1.19"], "one_electron_levels_in_the_gap_eV": {"HSE06": ["0.24: empty, 62% on Mo, 30% on Te, 8% on Nb"]}, "charge_correction_eV": 0.62, "nearest_atoms": ["Nb 0.00 0.00 0.00", "Te 1.71 -0.99 -1.87", "Te 1.71 -0.99 1.88", "Te -0.07 2.12 -1.79", "Te -0.07 2.12 1.79", "Te -1.87 -0.99 -1.79", "Te -1.87 -0.99 1.79", "Mo 1.64 -2.96 0.00", "Mo 3.39 0.06 0.00", "Mo -1.81 -3.03 0.00", "Mo 1.72 3.10 0.00", "Mo -3.67 -0.01 0.00", "Mo -1.82 3.19 0.00"]}, {"charge": 0, "method": "HSE06", "net_spin_μB": 1, "structure": "One Nb lies 0.06 Å sideways from a site of Mo, with 6 Te at 2.74 (×2) and 2.77 (×4) Å and 6 Mo at 3.46 (×2), 3.55 (×2) and 3.64 (×2) Å.", "largest_moments_μB": ["Mo 0.35", "Mo 0.35", "Nb 0.10", "Mo 0.09", "Mo 0.09", "Mo 0.08"], "Bader_charges_e": ["Nb +1.20"], "one_electron_levels_in_the_gap_eV": {"HSE06": ["1.47: up, empty, 76% on Mo, 22% on Te", "0.47: down, empty, 60% on Mo, 28% on Te, 12% on Nb"], "r²SCAN+rVV10 with spin–orbit coupling": ["0.09: empty"]}, "nearest_atoms": ["Nb 0.00 0.00 0.00", "Te 1.75 -1.01 1.85", "Te 1.75 -1.01 -1.85", "Te -0.05 2.11 1.79", "Te -1.85 -1.01 1.79", "Te -0.05 2.11 -1.80", "Te -1.85 -1.01 -1.80", "Mo 1.71 -3.00 0.00", "Mo 3.45 0.03 0.00", "Mo 1.73 3.10 0.00", "Mo -1.82 -3.05 0.00", "Mo -1.80 3.16 0.00", "Mo -3.64 -0.02 0.00"]}, {"charge": -1, "method": "HSE06", "net_spin_μB": 0, "structure": "One Nb lies on a site of Mo, with 6 Te at 2.75 Å and 6 Mo at 3.54 Å.", "Bader_charges_e": ["Nb +1.19"], "one_electron_levels_in_the_gap_eV": {"HSE06": ["0.08 (×2): filled, 72% on Mo, 24% on Te, 5% on Nb"], "r²SCAN+rVV10 with spin–orbit coupling": []}, "charge_correction_eV": 0.65, "nearest_atoms": ["Nb 0.00 0.00 0.00", "Te 0.00 2.07 -1.81", "Te 1.79 -1.04 -1.81", "Te -1.79 -1.04 -1.81", "Te 0.00 2.07 1.82", "Te 1.79 -1.04 1.82", "Te -1.80 -1.04 1.82", "Mo -1.76 3.07 0.00", "Mo 1.78 -3.06 0.00", "Mo 3.54 -0.01 0.00", "Mo -3.54 -0.01 0.00", "Mo 1.76 3.07 0.00", "Mo -1.78 -3.06 0.00"]}], "run_times": ["r²SCAN+rVV10 single point in our DFT code (36 atoms): 14 s on 4 vCPUs (AMD EPYC).", "r²SCAN+rVV10 rough relaxations of the search, up to eight in turn, in our DFT code, 16 runs (36 atoms): 43 to 1,217 s each on 4 vCPUs (AMD EPYC, Intel Xeon).", "relaxations with a learned potential, and not DFT (36 atoms): 7 s on one shared H100.", "relaxations with the learned potential PET-MAD, and not DFT (36 atoms): 73 s on 16 vCPUs (AMD EPYC).", "r²SCAN+rVV10 single point in our DFT code, 5 runs (108 atoms): 33 to 72 s each on 16 vCPUs (AMD EPYC).", "r²SCAN+rVV10 relaxation in our DFT code, 8 runs (108 atoms): 50 to 667 s each on 16 vCPUs (AMD EPYC, Intel Xeon).", "HSE06 single point in our DFT code (108 atoms): 14 s on one H100.", "HSE06 relaxation in our DFT code, 5 runs (108 atoms): 167 to 1,684 s each on 16 vCPUs (AMD EPYC).", "HSE06 search for a lower electronic state in our DFT code, in which at least one calculation stopped for want of memory, 2 runs (108 atoms): 1,452 to 2,577 s each on 16 vCPUs (AMD EPYC).", "HSE06 search for a lower electronic state in our DFT code, 2 runs (108 atoms): 1,417 to 2,596 s each on 60 vCPUs (Intel Xeon).", "r²SCAN+rVV10 search for a lower electronic state in our DFT code, 3 runs (108 atoms): 273 to 1,049 s each on 16 vCPUs (AMD EPYC).", "screened hybrid single point in our DFT code (108 atoms): 31 s on one H200.", "screened hybrid single point with a search for a lower electronic state in our DFT code, 2 runs (108 atoms): 1,928 to 3,317 s each on 16 vCPUs (AMD EPYC).", "rev-vdW-DF2 single point in our DFT code (108 atoms): 26 s on 16 vCPUs (AMD EPYC).", "rev-vdW-DF2 relaxation with a search for a lower electronic state in our DFT code, 3 runs (108 atoms): 52 to 168 s each on 16 vCPUs (AMD EPYC).", "r²SCAN+rVV10 spin–orbit single point in our DFT code (108 atoms): 15 s on one H200.", "r²SCAN+rVV10 spin–orbit single point with a search for a lower electronic state in our DFT code, 3 runs (108 atoms): 227 to 718 s each on 32 vCPUs (AMD EPYC).", "r²SCAN+rVV10 single point in our DFT code (243 atoms): 141 s on 32 vCPUs (AMD EPYC).", "r²SCAN+rVV10 relaxation in our DFT code, 3 runs (243 atoms): 165 to 414 s each on 32 vCPUs (AMD EPYC).", "HSE06 search for a lower electronic state in our DFT code (108 atoms): 1,391 s on 16 vCPUs (AMD EPYC).", "screened hybrid single point with a search for a lower electronic state in our DFT code, in which at least one calculation stopped for want of memory (108 atoms): 859 s on 16 vCPUs (AMD EPYC).", "screened hybrid single point with a search for a lower electronic state in our DFT code (108 atoms): 2,670 s on 60 vCPUs (AMD EPYC)."]}